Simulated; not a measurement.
{"formula": "Ca2Zn2Ga", "space_group": "C2/m", "property": "optical response and colour of a metal", "method": {"name": "r²SCAN", "program": "dft", "known_error": "In our tests on 21 metals, its reflectance near 633 nm missed the measured one by 4 percentage points in the median, but by 19 to 28 in copper, TiN and AuAl₂, and in an earlier test by 38 in VN."}, "notes": ["The spectrum is that of independent particles, without local fields or spin–orbit coupling. The free electrons' damping isn't calculated, but taken as 0.1 eV. The transitions between bands are smeared by 0.1 eV, and their lifetimes, which would smooth peaks and dips, are left out.", "A reflectance is a flat surface's at normal incidence, and the colour is that of its mirror reflection in daylight. They and ε are means over polarisations. The film is free-standing and has that mean ε, and the sunlight is AM1.5G. The sphere is far smaller than the wavelength, and a value for a range is a mean over photon energy.", "The lowest plasmon is taken as the first energy at which ε₁ rises through zero with an ε₂ under 2, or under 5 if that zero is sharp. The strongest peak of energy loss can lie far higher. Over 8 eV ε₁ often grazes zero, so the plasmon can be many eV wide, and another zero could have counted. Its energy hasn't been tested against measurement."], "structure": {"cell": {"a": 10.719, "b": 4.423, "c": 10.883, "beta": 117.3}, "sites": [["Ca", "4i", 0.0199, 0, 0.3406], ["Ca", "4i", 0.1991, 0, 0.1121], ["Zn", "4i", 0.3586, 0, 0.4411], ["Zn", "4i", 0.4979, 0, 0.115], ["Ga", "4i", 0.2721, 0, 0.6542]], "relaxed_in": "r²SCAN", "starting_structure": "a calculated one from the Alexandria database"}, "values": {"unscreened_plasma_energy_of_free_electrons_eV": 3.86, "least_unscreened_plasma_energy_over_polarisations_eV": 2.68, "polarisation_of_plasmon_and_onset": "in the direction in which the crystal conducts best", "lowest_plasmon_eV": 11.82, "interband_onset_eV": null, "reflectance_percent": {"450 nm": 51, "550 nm": 59, "633 nm": 62, "650 nm": 61}, "permittivity_at_633_nm": {"ε1": -7.4, "ε2": 16}, "interband_ε2": {"0.5 eV": 66, "0.75 eV": 43, "1 eV": 31, "1.25 eV": 23, "1.5 eV": 23, "2 eV": 16, "3 eV": 7.9, "5 eV": 4.3}, "plasmonic_quality_−ε1/ε2_at_633_nm": 0.45, "colour_CIELAB": {"L*": 82, "a*": -1, "b*": 8, "C*": 8}, "sunlight_absorbed_by_an_opaque_piece_percent": 37, "daylight_through_a_10_nm_film_percent": 32, "width_of_hyperbolic_range_eV": 0.0, "absorption_of_a_small_sphere_in_water_um2_per_um3": {"400 to 700 nm": 25, "700 to 1350 nm": 5.6}, "mean_interband_ε2_from_800_to_2500_nm": 34}, "ground_state": {"method": "r²SCAN", "program": "dft", "energy_above_hull_meV_per_atom": 23, "magnetic_order": "none"}, "notes_on_the_results": {"notes": ["The free electrons' plasma energy is 3.86 eV (4.8 along b, 3.8 at 38° from c and 2.7 at 11° from a). The plasmon is given for light polarised in the direction in which the crystal conducts best. With the transitions between bands, the lowest plasmon lies at 11.82 eV, where that polarisation's ε₁ rises through zero and ε₂, with the free electrons' part, is 0.45.", "For light polarised in the direction in which the crystal conducts best, the ε₂ of the transitions between bands is already over 1 at 0.3 eV, the lowest energy that is looked at, so no onset is given. A clear window, in which it stays under 1 just above the plasmon, is looked for only where the plasmon lies under 5 eV.", "At 633 nm, depending on the polarisation, the reflectance runs from 58 to 65%, a contrast of 7 points.", "The absorption of a small sphere of it in water has no strong, clear peak between 0.5 and 5 eV, but rises to 109 μm² per μm³ by 5 eV. The sphere's plasmon needs ε₁ near −3.5 and a small ε₂.", "From 0.46 eV to 1.50 eV, ε₁ is negative for one polarisation and positive for another. But to count as hyperbolic it has to be larger in size than ε₂ in both, and no such range is 0.05 eV wide. Within that stretch it comes nearest at 0.72 eV, where ε is −38 + 34i along b and 17 + 38i at 18° from a."]}, "run_times": {"this_property": ["r²SCAN single point with independent-particle optics (10 atoms, 288 k-points, 144-point k-mesh for the optics, 144 bands, k·p interpolation between the k-points): 49 s on 16 vCPUs (AMD EPYC)."]}}